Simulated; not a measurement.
{"formula": "Ga3O3N", "space_group": "R-3m", "property": "refractive index and optical absorption", "method": {"name": "r²SCAN by independent particles, moved to HSE06's gap, without excitons, local fields, phonons or spin–orbit coupling", "program": "dft", "known_error": "In our tests on 54 crystals with direct gaps over 1.2 eV, it missed the refractive index measured below the gap by 3% on average, while Abbe numbers were about a quarter too high, and absorption near the edge was often only half the measured."}, "notes": ["The onsets share the error of HSE06's gap. In our tests on 31 oxides and halides of Zn, Cd, Ga, In, Ge, Sn or Sb, HSE06's gap was nearly always narrower than the measured one, by 0.55 eV on average.", "The remaining notes are on the crystal's structure and ground state.", "The gap in r²SCAN is typically 20 to 30% too narrow, by our tests."], "caution": "The crystal's structure or ground state is in some doubt; see the notes after the results.", "values": {"refractive_index_at_long_wavelengths": 2.01, "electronic_permittivity": 4.05, "refractive_index_at_589_nm": 2.05, "refractive_index_at_589_nm_by_polarisation": {"across c": 2.04, "along c": 2.08}, "birefringence_at_long_wavelengths": 0.033, "birefringence_at_589_nm": 0.036, "abbe_number": 37, "onset_of_direct_absorption_at_1_per_μm_eV": 4.17, "onset_above_band_gap_eV": 0.74, "onset_of_direct_absorption_at_10_per_μm_eV": 5.04, "direct_absorption_at_589_nm_per_μm": 0, "efficiency_of_an_ideal_solar_cell_0.5_μm_thick_by_direct_absorption_percent": 0.0}, "structure": {"cell": {"a": 5.841, "c": 14.555}, "sites": [["Ga", "3a", 0, 0, 0], ["Ga", "6c", 0, 0, 0.3631], ["Ga", "9d", 0.5, 0, 0.5], ["O", "18h", 0.1596, 0.8404, 0.0805], ["N", "6c", 0, 0, 0.2329]], "relaxed_in": "r²SCAN", "starting_structure": "a calculated one from the Materials Project"}, "ground_state": {"method": "r²SCAN", "program": "dft", "energy_above_hull_meV_per_atom": 49, "magnetic_order": "none"}, "notes_on_the_results": {"notes": ["Every transition is moved up by 0.97 eV, which makes the least direct gap 3.43 eV, as in HSE06. That is also its band gap.", "The transition across r²SCAN's least direct gap, at Γ, is forbidden or nearly so: its Kane energy 2|p|²/m is under 0.01 eV. The first transition at that point whose mean Kane energy is 1 eV or more lies 0.73 eV higher.", "Direct absorption that is under 1 per μm, but can still matter in a thick piece, begins at the least direct gap of 3.43 eV.", "Some polarisation reaches 1 per μm at 4.16 eV, and at 4.38 eV all of them do, a spread of 0.23 eV. By axis, it is first reached at 4.16 eV across c and 4.38 eV along c.", "The remaining notes are on the crystal's structure and ground state.", "Learned potentials relaxed some other structures of this formula and put them higher, and DFT didn't calculate them, so one may still be lower."]}, "run_times": {"this_property": ["HSE06 single point (14 atoms, 4×4×4 k-mesh): 9 s on 16 vCPUs (AMD EPYC).", "r²SCAN single point with independent-particle optics (14 atoms, 5×5×5 k-mesh, 98 bands, k·p interpolation between the k-points): 24 s on 4 vCPUs (AMD EPYC).", "r²SCAN single point with independent-particle optics (14 atoms, 5×5×5 k-mesh, 1 k-point for the optics, 19 empty bands): 8 s on 4 vCPUs (AMD EPYC).", "Together these used 4.5 vCPU-minutes."]}}